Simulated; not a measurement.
{"formula": "Na5FeF8", "space_group": "Cmmm", "property": "relaxed structure and formation energy", "method": {"name": "r²SCAN+U (U = 2.5 eV on Fe)", "program": "dft", "known_error": "On oxides and halides with a U in our tests, it missed measured formation enthalpies by 0.03 eV per atom and volumes by 1% on average. Its competing phases and elements may have used any of our builds. Put on one zero, their energies agreed within 0.13 meV per atom in nine of ten, but about one magnetic run in fifty ended in another state."}, "notes": ["A learned potential took the relaxation's first steps, and DFT finished it. No distortion of lower symmetry was looked for, except any that an order of spins or orbitals brings, so the crystal may be unstable against one.", "The hull is built from a list of measured and predicted phases of these elements, in the same method. Most of those were relaxed by a learned potential and then loosely by DFT, which in a few left the potential's cell as it was.", "The energies of the metals with a U, and of O₂, F₂ and Cl₂, each have a shift that is fitted to measured formation enthalpies.", "In our tests on fluorides of Cr and Co, the method favoured the metal's higher valence by about 0.2 eV per metal atom, which bears on the energy above the hull.", "A label such as Na1 counts that element's sites, in the structure's order.", "The formation energy is relative to bcc Na, Fe's fitted energy and F₂'s fitted energy.", "Our list of phases has no other structure of this formula, so none was compared.", "In our tests on five chlorides and bromides, the gap in r²SCAN with a U was up to 1.5 eV too narrow. We have tested no fluoride, whose gap may be several eV too narrow.", "r²SCAN+U can choose the wrong magnetic order, or give one to a crystal that really has none."], "caution": "Some of these results are doubtful; see the notes after them.", "structure": {"cell": {"a": 6.497, "b": 9.233, "c": 6.544}, "sites": [["Na", "2a", 0, 0, 0], ["Na", "8m", 0.25, 0.25, 0.2403], ["Fe", "2d", 0, 0, 0.5], ["F", "4i", 0, 0.2364, 0], ["F", "4j", 0, 0.2129, 0.5], ["F", "8o", 0.2048, 0, 0.2856]], "relaxed_in": "r²SCAN+U (U = 2.5 eV on Fe)", "before_relaxation": {"source": "a calculated one, made by putting other elements into a structure from the Materials Project or the Crystallography Open Database and relaxing it with the learned potential PET-OMat", "space_group": "Cmmm", "cell": {"a": 6.56, "b": 9.403, "c": 6.721}, "sites": [["Na", "2a", 0, 0, 0], ["Na", "8m", 0.25, 0.25, 0.2404], ["Fe", "2d", 0, 0, 0.5], ["F", "4i", 0, 0.2367, 0], ["F", "4j", 0, 0.2108, 0.5], ["F", "8o", 0.2047, 0, 0.2882]]}}, "values": {"formation_energy_eV_per_atom": -2.881, "energy_above_hull_meV_per_atom": 39, "band_gap_eV": 3.79, "gap_is_direct": false, "least_direct_gap_eV": 4.4, "density_g_per_cm3": 2.73, "volume_Å3_per_atom": 14.02, "magnetic_order": "ferromagnetic", "kind_of_order_is_decided_in_this_method": false, "net_moment_μB_per_formula_unit": 5.0, "dimensions_of_bonding": 3, "is_polar": false, "nearest_neighbours_Å": {"Fe–F": 1.93, "Na–F": 2.18}, "neighbours": {"Na1": "6 F (2 at 2.18 and 4 at 2.29 Å) [NaF₆ octahedron, angles 71 to 109°]", "Na2": "6 F (2 at 2.26, 2 at 2.35 and 2 at 2.38 Å) [NaF₆ octahedron, angles 71 to 103°]", "Fe": "6 F (4 at 1.93 and 2 at 1.97 Å) [FeF₆ octahedron, angles 87 to 93°]", "F1": "5 Na (1 at 2.18 and 4 at 2.26 Å)", "F2": "1 Fe at 1.97 Å and 4 Na at 2.38 Å", "F3": "1 Fe at 1.93 Å and 3 Na (1 at 2.29 and 2 at 2.35 Å)"}, "shortest_distances_of_other_pairs_Å": {"Na–Na": 3.15, "Na–Fe": 3.27}, "lowest_mixture_of_other_formulas": [{"formula": "Na3FeF6", "space_group": "P2_1/c", "share_of_atoms": 0.714, "formation_energy_eV_per_atom": -2.903}, {"formula": "NaF", "space_group": "Fm-3m", "share_of_atoms": 0.286, "formation_energy_eV_per_atom": -2.962, "structure_is_from": "the Materials Project"}], "energy_above_that_mixture_meV_per_atom": 39}, "notes_on_the_results": {"notes": ["Another state ties with parallel spins, which are shown by convention.", "The lowest orders that were compared lie within 1 meV per magnetic atom of each other, so in this method the crystal would order only below about 10 K, if at all, unless other pairs of spins couple more strongly.", "Through its 6 F, Na1 shares edges with 8 Na and 2 Fe. Through its 6 F, Na2 shares edges with 6 Na and 2 Fe, and corners with 6 Na (Na–F–Na 159 to 174°). Through its 6 F, Fe shares edges with 10 Na.", "The magnetic order is undecided, since the lowest states are too close to rank with confidence.", "The gap depends on the order: in r²SCAN+U and on the same k-points, another state, with opposed spins and no net moment, has a gap that is 0.05 eV wider.", "Occupations of the d shells' natural orbitals, out of 1 for each spin, with U = 2.5 eV on Fe: Fe, majority 1.00 × 2, 0.99 × 3 and minority 0.22, 0.20, 0.08 × 2, 0.07.", "The band gap runs from the top of the valence bands at Γ in the majority spin to the bottom of the conduction bands at Γ in the other. The least direct gap within one spin lies at the zone-boundary point k = (0, 0, 0.5). Here k is in the reciprocal axes of the conventional cell."]}, "run_times": {"relaxation_and_ground_state": ["The learned potential PET-OMat, first guess at the structure, which DFT may not use (14 atoms): 13 s on 4 vCPUs (Intel Xeon).", "r²SCAN+U single point, 8 runs (spin-polarised): from 7 s (14 atoms, 36 k-points, light settings) to 15 s (14 atoms, 48 k-points) on 4 vCPUs (Intel Xeon), summing to 87 s.", "r²SCAN+U single point, 5 runs (spin-polarised): from 5 s (28 atoms, 24 k-points, light settings) to 22 s (28 atoms, 128 k-points) on 16 vCPUs (Intel Xeon), summing to 65 s.", "r²SCAN+U relaxation (14 atoms, 48 k-points, spin-polarised, 6 steps): 22 s on 16 vCPUs (Intel Xeon).", "r²SCAN+U single point, 2 runs (14 atoms): 9 s (36 k-points, light settings) and 21 s (48 k-points, spin-polarised) on 4 vCPUs (Intel Xeon).", "r²SCAN+U single point with band energies, 2 runs (14 atoms, 256 k-points, spin-polarised): 12 s (bands at 76 k-points) and 12 s (bands at 26 k-points) on 16 vCPUs (Intel Xeon).", "Together these used 38 vCPU-minutes."]}}